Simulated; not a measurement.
{"formula": "CaFe5O7", "space_group": "P2_1/m", "property": "relaxed structure and formation energy", "method": {"name": "r²SCAN+U (U = 2.5 eV on Fe)", "program": "dft", "known_error": "On oxides and halides with a U in our tests, it missed measured formation enthalpies by 0.03 eV per atom and volumes by 1% on average. Its competing phases and elements may have used any of our builds. Put on one zero, their energies agreed within 0.13 meV per atom in nine of ten, but about one magnetic run in fifty ended in another state."}, "notes": ["A learned potential took the relaxation's first steps, and DFT finished it. No distortion of lower symmetry was looked for, except any that an order of spins or orbitals brings, so the crystal may be unstable against one.", "The hull is built from a list of measured and predicted phases of these elements, in the same method. Most of those were relaxed by a learned potential and then loosely by DFT, which in a few left the potential's cell as it was.", "The energies of the metals with a U, and of O₂, F₂ and Cl₂, each have a shift that is fitted to measured formation enthalpies.", "A label such as Ca1 counts that element's sites, in the structure's order.", "The formation energy is relative to fcc Ca, Fe's fitted energy and O₂'s fitted energy.", "In our tests on oxides, the gap in r²SCAN with a U missed measured ones by 0.5 eV on average, and was about as often too wide as too narrow.", "r²SCAN+U can choose the wrong magnetic order, or give one to a crystal that really has none."], "caution": "Some of these results are doubtful; see the notes after them.", "values": {"formation_energy_eV_per_atom": -1.832, "energy_above_hull_meV_per_atom": 18, "band_gap_eV": 0.68, "gap_is_direct": true, "least_direct_gap_eV": 0.68, "density_g_per_cm3": 5.12, "volume_Å3_per_atom": 10.75, "magnetic_order": "antiferromagnetic", "kind_of_order_is_decided_in_this_method": true, "net_moment_μB_per_formula_unit": 0.0, "dimensions_of_bonding": 3, "is_polar": false, "nearest_neighbours_Å": {"Fe–O": 1.9, "Ca–O": 2.23}, "neighbours": {"Ca1": "8 O (6 at 2.23 to 2.39 and 2 at 2.97 Å) [1 more O at 3.40 Å]", "Ca2": "8 O (6 at 2.27 to 2.43 and 2 at 3.01 Å) and 2 Fe at 3.01 Å [1 more O at 3.39 Å]", "Fe1 and Fe2": "6 O at 2.01 to 2.08 Å [FeO₆ octahedron, angles 86 to 94°]", "Fe3": "6 O (5 at 1.90 to 2.07 and 1 at 2.52 Å) [FeO₆ octahedron, uneven bonds, angles 78 to 101°]", "Fe4": "6 O (5 at 1.92 to 2.20 and 1 at 2.47 Å) [FeO₆ octahedron, uneven bonds, angles 78 to 104°]", "Fe5": "6 O at 1.93 to 2.34 Å [FeO₆ octahedron, uneven bonds, angles 82 to 101°]", "Fe6": "6 O at 1.95 to 2.30 Å [FeO₆ octahedron, uneven bonds, angles 83 to 101°]", "O1 and O2": "2 Fe at 1.90 to 1.92 Å (124 to 129° apart) and 2 Ca at 2.23 to 2.36 Å", "O3 and O4": "5 Fe at 2.01 to 2.27 Å and 1 Ca at 2.97 to 3.01 Å", "O5 and O6": "6 Fe at 2.05 to 2.52 Å", "O7 and O8": "3 Fe at 1.93 to 2.15 Å and 2 Ca at 2.38 to 2.43 Å"}, "shortest_distances_of_other_pairs_Å": {"Fe–Fe": 3.03, "Ca–Ca": 3.04}, "lowest_mixture_of_other_formulas": [{"formula": "CaFe3O5", "space_group": "Cmcm", "share_of_atoms": 0.692, "formation_energy_eV_per_atom": -2.031, "structure_is_from": "the Materials Project"}, {"formula": "Fe3O4", "space_group": "Imma", "share_of_atoms": 0.269, "formation_energy_eV_per_atom": -1.65, "structure_is_from": "the Materials Project"}, {"formula": "Fe", "share_of_atoms": 0.038}], "energy_above_that_mixture_meV_per_atom": 18}, "measured": ["Measured on CaFe5O7 (Cmcm): volume 10.59 Å³/atom (diffraction)."], "structure": {"cell": {"a": 5.326, "b": 18.02, "c": 6.077, "beta": 106.57}, "sites": [["Ca", "2e", 0.4109, 0.25, 0.1024], ["Ca", "2e", 0.4341, 0.25, 0.6085], ["Fe", "2a", 0, 0, 0], ["Fe", "2c", 0, 0, 0.5], ["Fe", "4f", 0.0841, 0.6548, 0.7697], ["Fe", "4f", 0.0787, 0.6561, 0.2706], ["Fe", "4f", 0.4456, 0.0767, 0.8614], ["Fe", "4f", 0.4501, 0.075, 0.362], ["O", "2e", 0.0776, 0.25, 0.2723], ["O", "2e", 0.0976, 0.25, 0.7685], ["O", "4f", 0.1452, 0.1037, 0.0509], ["O", "4f", 0.1497, 0.1035, 0.5229], ["O", "4f", 0.2612, 0.5241, 0.8149], ["O", "4f", 0.2594, 0.529, 0.3151], ["O", "4f", 0.3552, 0.6677, 0.6025], ["O", "4f", 0.3565, 0.6679, 0.0757]], "relaxed_in": "r²SCAN+U (U = 2.5 eV on Fe)", "before_relaxation": {"source": "a calculated one from the Materials Project", "space_group": "P2_1/m", "cell": {"a": 5.395, "b": 18.024, "c": 6.167, "beta": 106.7}, "sites": [["Ca", "2e", 0.417, 0.25, 0.1048], ["Ca", "2e", 0.4212, 0.25, 0.6058], ["Fe", "2a", 0, 0, 0], ["Fe", "2c", 0, 0, 0.5], ["Fe", "4f", 0.0809, 0.6517, 0.7708], ["Fe", "4f", 0.0837, 0.6547, 0.2726], ["Fe", "4f", 0.4489, 0.0745, 0.8611], ["Fe", "4f", 0.4511, 0.0736, 0.3632], ["O", "2e", 0.0823, 0.25, 0.2701], ["O", "2e", 0.1003, 0.25, 0.7747], ["O", "4f", 0.151, 0.1054, 0.0429], ["O", "4f", 0.155, 0.1087, 0.5306], ["O", "4f", 0.2586, 0.5318, 0.8271], ["O", "4f", 0.2657, 0.5312, 0.3042], ["O", "4f", 0.3441, 0.6689, 0.5939], ["O", "4f", 0.3444, 0.6701, 0.0802]]}}, "notes_on_the_results": {"notes": ["Through its 8 O, each Ca shares faces with 2 Ca, edges with 10 Fe, and corners with 6 Fe. Through their 6 O, Fe1 and Fe2 each share edges with 12 Fe, and corners with 2 Ca and 4 Fe (Fe–O–Fe 168 to 173°). Through their 6 O, Fe3 and Fe4 each share edges with 3 Ca and 7 Fe, and corners with 2 Ca and 4 Fe (Fe–O–Fe 124 to 174°). Through their 6 O, Fe5 and Fe6 each share edges with 2 Ca and 10 Fe, and corners with 5 Fe (Fe–O–Fe 164 to 174°).", "Another structure of this formula, one from the Materials Project in space group P2_1/m too but with its atoms arranged differently, lies 10 meV per atom below the crystal. That structure has a formation energy of −1.842 eV per atom and 10.7 Å³ per atom, and is listed with 52 atoms in its primitive cell. On its own mesh of k-points, that structure's gap is 1.5 eV in r²SCAN+U (a full calculation may find another magnetic order, and a gap that differs by about 1 eV).", "The lowest calculated mixture of competing phases rests on the fitted energy of Fe, with which that metal's compounds are usually off by 0.1 eV for each of its atoms, and seldom by over 0.3. Alloys and other metal-rich compounds of Fe are left out in r²SCAN+U, and one of them might lower the mixture.", "Occupations of the d shells' natural orbitals, out of 1 for each spin, with U = 2.5 eV on Fe: Fe1, majority 1.00 × 3, 0.99 × 2 and minority 0.28 × 2, 0.09 × 2, 0.08; Fe2, majority 1.00 × 3, 0.99 × 2 and minority 0.28 × 2, 0.09 × 2, 0.08; Fe3, majority 1.00 × 3, 0.99 × 2 and minority 0.26, 0.23, 0.14, 0.12, 0.11; Fe4, majority 1.00 × 3, 0.99 × 2 and minority 0.93, 0.14, 0.09, 0.06, 0.05. Other sites are left out.", "The electrons with a U may settle in several states, and this is the lowest that a search found in this cell.", "The band gap is direct, at Γ. The valence bands are as high at the zone-boundary point k = (0, 0.5, 0), to within 0.01 eV. Here k is in the reciprocal axes of the conventional cell."]}, "run_times": {"relaxation_and_ground_state": ["The learned potential PET-OMat, first guess at the structure, which DFT may not use (52 atoms): 22 s on 4 vCPUs (AMD EPYC).", "r²SCAN+U single point, 94 runs: from 20 s (52 atoms, 10 k-points, spin-polarised, light settings) to 6.8 min (52 atoms, 40 k-points, spin-polarised, light settings) on 16 vCPUs, summing to 3.8 h.", "r²SCAN+U search for the lowest filling of the orbitals, 2 runs (52 atoms, 9 k-points, spin-polarised, light settings): 72 s to 44 min each on 16 vCPUs.", "r²SCAN+U relaxation, 6 runs (52 atoms, spin-polarised): from 3.9 min (40 k-points, 8 steps) to 8.0 min (84 k-points, 18 steps) on 16 vCPUs, summing to 29 min.", "r²SCAN+U single point with band energies, 2 runs (52 atoms, 84 k-points, spin-polarised): 3.1 min (bands at 77 k-points) and 3.5 min (bands at 166 k-points) on 16 vCPUs (Intel Xeon).", "Together these used 82 vCPU-hours."]}}